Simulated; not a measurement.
{"formula": "FrCaBO3", "space_group": "P2_13", "property": "relaxed structure and formation energy", "method": {"name": "r²SCAN", "program": "dft", "known_error": "On oxides and halides in our tests, it missed measured formation enthalpies by 0.07 eV per atom and volumes by 1% on average."}, "notes": ["A learned potential took the relaxation's first steps, and DFT finished it. No distortion of lower symmetry was looked for, except any that an order of spins or orbitals brings, so the crystal may be unstable against one.", "The values with spin–orbit coupling rest on a further run, with no atom moved. All the others leave it out.", "The hull is built from a list of measured and predicted phases of these elements, in the same method. Most of those were relaxed by a learned potential and then loosely by DFT, which in a few left the potential's cell as it was.", "Our list of phases has no other structure of this formula, so none was compared.", "Nearly all the compounds of Fr from which the hull is built are copies of like elements' compounds, so a missing competing phase is likelier than usual.", "Francium has no stable isotope, so this crystal is radioactive.", "The gap in r²SCAN is typically 20 to 30% too narrow, by our tests."], "structure": {"cell": {"a": 7.628}, "sites": [["Fr", "4a", 0.1086, 0.1086, 0.1086], ["Ca", "4a", 0.3916, 0.3916, 0.3916], ["B", "4a", 0.8508, 0.8508, 0.8508], ["O", "12b", 0.0141, 0.342, 0.7704]], "relaxed_in": "r²SCAN", "before_relaxation": {"source": "a guess, made by putting other elements into another crystal's structure, with its cell estimated from like compounds, by learned potentials and a fit to DFT's volumes", "space_group": "P2_13", "cell": {"a": 7.677}, "sites": [["Fr", "4a", 0.1094, 0.1094, 0.1094], ["Ca", "4a", 0.3926, 0.3926, 0.3926], ["B", "4a", 0.8497, 0.8497, 0.8497], ["O", "12b", 0.0142, 0.3399, 0.7715]]}}, "values": {"formation_energy_eV_per_atom": -2.748, "energy_above_hull_meV_per_atom": 0, "band_gap_eV": 4.17, "gap_is_direct": true, "least_direct_gap_eV": 4.17, "density_g_per_cm3": 4.82, "volume_Å3_per_atom": 18.49, "magnetic_order": "none", "formation_energy_with_spin_orbit_eV_per_atom": -2.749, "band_gap_with_spin_orbit_eV": 4.18, "least_direct_gap_with_spin_orbit_eV": 4.18, "dimensions_of_bonding": 3, "is_polar": false, "nearest_neighbours_Å": {"B–O": 1.39, "Ca–O": 2.35, "Fr–O": 3.22}, "neighbours": {"Fr": "9 O (3 at 3.22, 3 at 3.25 and 3 at 3.66 Å)", "Ca": "6 O (3 at 2.35 and 3 at 2.36 Å)", "B": "3 O at 1.39 Å", "O": "1 B at 1.39 Å, 2 Ca at 2.35 and 2.36 Å and 3 Fr (1 at 3.22, 1 at 3.25 and 1 at 3.66 Å)"}, "shortest_distances_of_other_pairs_Å": {"Fr–B": 3.41, "Fr–Ca": 3.74}, "lowest_mixture_of_other_formulas": [{"formula": "Ca3(BO3)2", "space_group": "R-3c", "share_of_atoms": 0.611, "formation_energy_eV_per_atom": -3.146, "structure_is_from": "the Materials Project"}, {"formula": "Fr3BO3", "space_group": "Pbam", "share_of_atoms": 0.389, "formation_energy_eV_per_atom": -1.956, "structure_is_by_analogy": true}], "energy_above_that_mixture_meV_per_atom": -64}, "notes_on_the_results": {"notes": ["Through its 6 O, Ca shares edges with 3 B, and corners with 6 Ca (Ca–O–Ca 169°). Through its 3 O, B shares edges with 3 Ca. That count leaves out Fr.", "The formation energy is relative to bcc Fr (a calculated form, as the solid has never been made), fcc Ca, α-rhombohedral B and O₂ molecules.", "The relaxed crystal is itself among the listed phases, one built by analogy with a form of CsCaBO₃.", "No moments survive from a start with parallel spins.", "The band gap is direct, at Γ."]}, "run_times": {"relaxation_and_ground_state": ["The learned potential PET-MAD, first guess at the structure, which DFT may not use (24 atoms): 16 s on 4 vCPUs (AMD EPYC).", "r²SCAN single point, 3 runs (24 atoms): from 18 s (3×3×3 k-mesh) to 61 s (3×3×3 k-mesh, spin-polarised) on 4 vCPUs (Intel Xeon), summing to 2.0 min.", "r²SCAN relaxation (24 atoms, 3×3×3 k-mesh, 7 steps): 2.1 min on 4 vCPUs (Intel Xeon).", "r²SCAN single point with band energies, 2 runs (24 atoms, 3×3×3 k-mesh): 25 s (bands at 2 k-points) and 63 s (bands at 15 k-points) on 4 vCPUs (Intel Xeon).", "r²SCAN+SOC single point with band energies (24 atoms, 3×3×3 k-mesh, bands at 7 k-points): 73 s on 16 vCPUs (Intel Xeon).", "Together these used 43 vCPU-minutes."]}}